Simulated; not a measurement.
{"formula": "Cs2Si2S5", "space_group": "C2/c", "property": "electric field gradients and quadrupole couplings", "method": {"name": "r²SCAN+rVV10", "program": "dft", "known_error": "In our tests on 74 crystals, 83 quadrupole couplings of various elements lay typically 10% from the measured ones, and within 25% four times in five, though small ones can be far off."}, "notes": ["The gradients are for atoms at rest. Vzz is the tensor's principal value of largest size. A coupling is the size of eQVzz/h, for the isotope's tabulated quadrupole moment Q (Stone, IAEA, INDC(NDS)-0833, 2021). A site's number counts its element's sites in the structure's order.", "The remaining notes are on the crystal's structure and ground state.", "The gap in r²SCAN+rVV10 is typically 20 to 30% too narrow, by our tests."], "structure": {"cell": {"a": 15.44, "b": 15.606, "c": 9.391, "beta": 107.3}, "sites": [["Cs", "8f", 0.136, 0.0698, 0.1502], ["Cs", "8f", 0.1515, 0.3633, 0.3712], ["Si", "8f", 0.0622, 0.206, 0.623], ["Si", "8f", 0.1043, 0.3672, 0.8952], ["S", "4e", 0, 0.5537, 0.25], ["S", "4e", 0, 0.8768, 0.25], ["S", "8f", 0.043, 0.2836, 0.0217], ["S", "8f", 0.1126, 0.1335, 0.4853], ["S", "8f", 0.166, 0.2854, 0.7648], ["S", "8f", 0.2008, 0.4392, 0.0401]], "relaxed_in": "r²SCAN+rVV10", "starting_structure": "a guess, made by putting other elements into another crystal's structure, and relaxing or resizing it with learned potentials"}, "values": {"sites": {"Cs1": {"Vzz_1e21_V_per_m2": -5.59, "asymmetry": 0.49, "isotope": "133Cs", "quadrupole_coupling_size_MHz": 0.464, "highest_NQR_line_MHz": 0.097}, "Cs2": {"Vzz_1e21_V_per_m2": 3.8, "asymmetry": 0.52, "isotope": "133Cs", "quadrupole_coupling_size_MHz": 0.315, "highest_NQR_line_MHz": 0.066}, "Si1": {"Vzz_1e21_V_per_m2": -2.88, "asymmetry": 0.22}, "Si2": {"Vzz_1e21_V_per_m2": -3.45, "asymmetry": 0.12}, "S1": {"Vzz_1e21_V_per_m2": -13.5, "asymmetry": 0.65, "Vzz_axis": "at 89° to its shortest bond (to Si)", "isotope": "33S", "quadrupole_coupling_size_MHz": 22.6, "highest_NQR_line_MHz": 12.1}, "S2": {"Vzz_1e21_V_per_m2": -13.0, "asymmetry": 0.55, "Vzz_axis": "at 89° to its shortest bond (to Si)", "isotope": "33S", "quadrupole_coupling_size_MHz": 21.9, "highest_NQR_line_MHz": 11.5}, "S3": {"Vzz_1e21_V_per_m2": -12.3, "asymmetry": 0.66, "Vzz_axis": "at 90° to its shortest bond (to Si)", "isotope": "33S", "quadrupole_coupling_size_MHz": 20.7, "highest_NQR_line_MHz": 11.1}, "S4": {"Vzz_1e21_V_per_m2": 11.4, "asymmetry": 0.12, "Vzz_axis": "towards a neighbouring Si", "isotope": "33S", "quadrupole_coupling_size_MHz": 19.2, "highest_NQR_line_MHz": 9.61}, "S5": {"Vzz_1e21_V_per_m2": -13.3, "asymmetry": 0.61, "Vzz_axis": "at 88° to its shortest bond (to Si)", "isotope": "33S", "quadrupole_coupling_size_MHz": 22.4, "highest_NQR_line_MHz": 11.9}, "S6": {"Vzz_1e21_V_per_m2": 12.3, "asymmetry": 0.1, "Vzz_axis": "towards a neighbouring Si", "isotope": "33S", "quadrupole_coupling_size_MHz": 20.7, "highest_NQR_line_MHz": 10.4}}}, "ground_state": {"method": "r²SCAN+rVV10", "program": "dft", "energy_above_hull_meV_per_atom": 0, "magnetic_order": "none"}, "notes_on_the_results": {"notes": ["By Löwdin's projections, S1's p orbital along the axis of Vzz holds 1.80 electrons, and the two across it 1.41 each on average; S2's p orbital along the axis of Vzz holds 1.77 electrons, and the two across it 1.41 each on average; S5's p orbital along the axis of Vzz holds 1.78 electrons, and the two across it 1.41 each on average. These counts move charge from anions to cations, so they compare only between sites with like neighbours, and to about 0.03 electron. In our tests such counts followed large changes of a gradient, but not always those of about 10%."]}, "run_times": {"this_property": ["r²SCAN+rVV10 single point with electric field gradients (36 atoms, 40 k-points): 36 s on 16 vCPUs (Intel Xeon).", "r²SCAN+rVV10 single point (36 atoms, 40 k-points): 52 s on 16 vCPUs (Intel Xeon).", "Together these used 23 vCPU-minutes."]}}